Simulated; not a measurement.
{"material": "Cu(111) on Mo₂C(111) (ζ-Fe₂N structure)", "family": "metal films on conducting carbides and nitrides", "design": {"metal": "Cu(111)", "substrate": "Mo2C(111)"}, "interface": "Cu(111) on Mo₂C(111) (ζ-Fe₂N structure)", "metal_structure": "fcc", "model": "A clean film on a clean face, at 0 K. It is strained to a common cell with at least six of its atoms to a layer, and never to a smaller one or a multiple of that, even where the two lattices match, so it usually meets the face at many different sites. The work of adhesion is the work to part them, or twice the metal's surface energy if that is less. The contact angle follows from it by the Young–Dupré equation.", "method": "r²SCAN+rVV10 with PAW at 450 eV, in the DFT code. The learned potential PET-MAD searched for the face's reconstruction and the film's placing, and DFT relaxed the lowest that it found, with the ceramic's lower half held and the film's outer layers rigid. There is no dipole correction. Each material's crystal and surface energy, and an insulator's band edges, were calculated once beforehand, and aren't among this design's timed runs.", "check_against_measurements": {"summary": "The work of adhesion was compared with published wetting, mostly read at second hand (Samsonov 1980, Xiao 1996, Nicholas 1998, Frage 2002, and others). Nearly all is of liquid drops, whose works were divided by 0.78, the median ratio of the liquids' measured tensions to the calculated surface energies. Only six pairs on these crystals were scored, too few for a verdict. Changes between Ag, Cu, Co and Ni on TiN were 0.89 J/m² off, against 1.68 for predicting none. The one change of substrate was 2.7 J/m² off, against a single doubtful angle for Co on ZrN, so the least change is supported only for a change of metal. On TiN and TiC, Ag, Cu, Co and Sn came out 0.5 to 1.2 J/m² too high. Pairs that reacted in the laboratory or were disputed were left out, though some are allowed here, such as Co on TiC. The angle was not scored, and the height is unchecked. Those six are all on the rock salt structure. Two that were found later, Cu on Mo₂C and Ag on Ti₂SnC, were missed by 0.1 and 0.2 J/m². The second was calculated to wet fully, so its value is just twice silver's surface energy. The other structures are unchecked, as are films of Sb, Bi and compounds.", "properties": {"work of adhesion": {"bar": "missed, with an error in a change of 1.30 J/m² where at most 0.45 was allowed, on 4 independent changes where 8 were needed", "least_change_taken_as_resolved": "1.5 J/m²"}}}, "caution": "Some of these results are doubtful; see the notes after them.", "work_of_adhesion_J_per_m2": 3.08, "work_to_part_J_per_m2": 3.08, "work_to_part_before_sides_relax_J_per_m2": 4.03, "work_to_part_by_PET_MAD_J_per_m2": 2.45, "given_back_as_sides_relax_J_per_m2": {"film": 0.8, "ceramic": 0.15}, "contact_angle_degrees": 49, "metal_surface_energy_J_per_m2": 1.85, "ceramic_surface_energy_mean_of_both_faces_J_per_m2": 3.09, "first_layer_above_highest_ceramic_atom_angstrom": 1.32, "first_layer_to_nearest_ceramic_atom": {"Cu–Mo": {"least_angstrom": 2.32, "mean_angstrom": 2.63, "film_atoms": 17, "film_atoms_near_the_least": 11, "near_means_within_angstrom": 0.35}, "Cu–C": {"least_angstrom": 1.99, "mean_angstrom": 2.83, "film_atoms": 17, "film_atoms_near_the_least": 5, "near_means_within_angstrom": 0.35}}, "in_the_top_angstrom_of_a_cell_of_the_bare_face": "3 Mo and 2 C", "area_angstrom2": 98.0, "film_principal_strains": [0.0544, -0.0047], "angle_as_laid_between_film_shortest_in_plane_bond_and_face_shortest_repeat_degrees": 18.1, "k_mesh": [4, 2, 1], "crystals": ["Mo₂C is indexed in Pbcn, with a = 4.718 Å, b = 6.040 Å, c = 5.197 Å, as DFT relaxed it. It started from the Materials Project's entry mp-1552, which PET-MAD relaxed first."], "structure_relaxed_by_PET_MAD": {"cell_angstrom": [[7.02, 0.0, 0.0], [0.677, 13.955, 0.0], [0.0, 0.0, 27.122]], "elements": ["Mo", "Mo", "Mo", "Mo", "Mo", "Mo", "C", "C", "C", "C", "Mo", "Mo", "Mo", "Mo", "C", "C", "C", "C", "Mo", "Mo", "Mo", "Mo", "Mo", "Mo", "Mo", "Mo", "Mo", "Mo", "Mo", "Mo", "C", "C", "C", "C", "Mo", "Mo", "Mo", "Mo", "C", "C", "C", "C", "Mo", "Mo", "Mo", "Mo", "Mo", "Mo", "Mo", "Mo", "Mo", "Mo", "Mo", "Mo", "C", "C", "C", "C", "Mo", "Mo", "Mo", "Mo", "C", "C", "C", "C", "Mo", "Mo", "Mo", "Mo", "Mo", "Mo", "Cu", "Cu", "Cu", "Cu", "Cu", "Cu", "Cu", "Cu", "Cu", "Cu", "Cu", "Cu", "Cu", "Cu", "Cu", "Cu", "Cu", "Cu", "Cu", "Cu", "Cu", "Cu", "Cu", "Cu", "Cu", "Cu", "Cu", "Cu", "Cu", "Cu", "Cu", "Cu", "Cu", "Cu", "Cu", "Cu", "Cu", "Cu", "Cu", "Cu", "Cu", "Cu", "Cu", "Cu", "Cu", "Cu", "Cu", "Cu", "Cu", "Cu", "Cu", "Cu", "Cu", "Cu", "Cu", "Cu", "Cu", "Cu", "Cu", "Cu", "Cu", "Cu", "Cu", "Cu", "Cu", "Cu", "Cu", "Cu"], "positions_angstrom": [[2.748, 0.836, 5.5], [6.596, 7.814, 5.5], [5.554, 0.463, 6.064], [2.382, 7.441, 6.064], [4.606, 5.487, 6.278], [1.435, 12.465, 6.278], [4.188, 2.102, 6.064], [1.017, 9.079, 6.064], [2.575, 5.328, 6.086], [6.423, 12.306, 6.086], [0.549, 5.262, 6.608], [4.397, 12.239, 6.608], [2.688, 3.382, 6.91], [6.536, 10.36, 6.91], [0.608, 3.217, 6.891], [4.456, 10.195, 6.891], [6.092, 6.743, 7.039], [2.92, 13.72, 7.039], [5.583, 3.144, 7.264], [2.412, 10.121, 7.264], [0.728, 1.204, 7.472], [4.576, 8.181, 7.472], [3.727, 0.91, 8.03], [0.555, 7.887, 8.03], [2.688, 6.031, 8.271], [6.536, 13.009, 8.271], [5.586, 5.739, 8.809], [2.415, 12.717, 8.809], [0.778, 3.809, 9.06], [4.626, 10.786, 9.06], [0.285, 0.193, 9.286], [4.134, 7.17, 9.286], [5.719, 3.682, 9.286], [2.548, 10.659, 9.286], [3.641, 3.549, 9.51], [7.489, 10.526, 9.51], [5.894, 1.667, 9.866], [2.695, 8.627, 9.866], [3.813, 1.524, 10.065], [0.611, 8.482, 10.073], [2.207, 4.992, 10.072], [6.069, 11.972, 10.053], [1.732, 1.373, 10.286], [5.556, 8.342, 10.329], [0.749, 6.428, 10.561], [4.629, 13.422, 10.515], [3.647, 6.158, 11.084], [7.484, 13.147, 11.081], [5.802, 4.279, 11.347], [2.659, 11.234, 11.291], [1.797, 3.937, 11.864], [5.623, 10.92, 11.816], [4.03, 1.982, 12.104], [0.777, 8.958, 12.118], [7.287, 5.37, 12.32], [4.172, 12.394, 12.246], [1.93, 1.911, 12.338], [5.735, 8.889, 12.428], [6.871, 1.782, 12.609], [3.662, 8.734, 12.643], [5.83, 6.846, 12.876], [2.676, 13.832, 12.726], [3.785, 6.743, 13.279], [7.687, 13.787, 13.321], [5.364, 3.146, 13.219], [2.12, 10.06, 13.183], [1.733, 6.576, 13.171], [5.631, 13.579, 13.168], [3.929, 4.657, 13.425], [0.816, 11.68, 13.366], [6.912, 4.257, 13.982], [3.579, 11.307, 13.815], [7.619, 6.318, 15.519], [12.22, 5.369, 15.581], [9.312, 4.469, 15.474], [8.226, 8.644, 14.901], [12.72, 7.821, 15.561], [10.236, 6.903, 15.361], [8.738, 10.891, 15.693], [5.927, 9.872, 14.273], [10.776, 9.366, 15.57], [9.135, 13.327, 15.398], [6.548, 12.076, 15.526], [11.26, 11.996, 15.966], [10.046, 16.334, 14.215], [6.972, 14.526, 15.266], [11.377, 14.381, 15.303], [8.191, 16.503, 15.691], [12.465, 16.687, 15.217], [9.067, 5.875, 17.519], [6.592, 4.964, 17.501], [11.025, 4.221, 17.44], [9.465, 8.312, 17.383], [7.038, 7.471, 17.584], [11.526, 6.704, 17.535], [10.091, 10.734, 17.645], [7.502, 9.885, 17.475], [12.083, 9.125, 17.574], [10.481, 13.377, 17.62], [8.048, 12.425, 17.524], [12.673, 11.52, 17.709], [11.106, 15.766, 17.371], [8.538, 14.866, 17.473], [5.965, 13.998, 17.418], [9.215, 17.366, 17.617], [6.563, 16.463, 17.488], [10.466, 5.631, 19.566], [7.949, 4.81, 19.566], [5.432, 3.989, 19.566], [10.999, 8.093, 19.566], [8.481, 7.272, 19.566], [5.964, 6.452, 19.566], [11.531, 10.556, 19.566], [9.014, 9.735, 19.566], [6.496, 8.914, 19.566], [12.063, 13.019, 19.566], [9.546, 12.198, 19.566], [7.029, 11.377, 19.566], [12.596, 15.481, 19.566], [10.078, 14.66, 19.566], [7.561, 13.839, 19.566], [10.611, 17.123, 19.566], [8.093, 16.302, 19.566], [7.465, 6.178, 21.622], [11.967, 5.357, 21.622], [9.45, 4.536, 21.622], [7.997, 8.64, 21.622], [12.5, 7.82, 21.622], [9.982, 6.999, 21.622], [8.53, 11.103, 21.622], [6.012, 10.282, 21.622], [10.514, 9.461, 21.622], [9.062, 13.566, 21.622], [6.544, 12.745, 21.622], [11.047, 11.924, 21.622], [9.594, 16.029, 21.622], [7.077, 15.208, 21.622], [11.579, 14.387, 21.622], [7.609, 17.67, 21.622], [12.112, 16.849, 21.622]]}, "structure_relaxed_by_DFT": {"cell_angstrom": [[7.02, 0.0, 0.0], [0.677, 13.955, 0.0], [0.0, 0.0, 27.122]], "elements": ["Mo", "Mo", "Mo", "Mo", "Mo", "Mo", "C", "C", "C", "C", "Mo", "Mo", "Mo", "Mo", "C", "C", "C", "C", "Mo", "Mo", "Mo", "Mo", "Mo", "Mo", "Mo", "Mo", "Mo", "Mo", "Mo", "Mo", "C", "C", "C", "C", "Mo", "Mo", "Mo", "Mo", "C", "C", "C", "C", "Mo", "Mo", "Mo", "Mo", "Mo", "Mo", "Mo", "Mo", "Mo", "Mo", "Mo", "Mo", "C", "C", "C", "C", "Mo", "Mo", "Mo", "Mo", "C", "C", "C", "C", "Mo", "Mo", "Mo", "Mo", "Mo", "Mo", "Cu", "Cu", "Cu", "Cu", "Cu", "Cu", "Cu", "Cu", "Cu", "Cu", "Cu", "Cu", "Cu", "Cu", "Cu", "Cu", "Cu", "Cu", "Cu", "Cu", "Cu", "Cu", "Cu", "Cu", "Cu", "Cu", "Cu", "Cu", "Cu", "Cu", "Cu", "Cu", "Cu", "Cu", "Cu", "Cu", "Cu", "Cu", "Cu", "Cu", "Cu", "Cu", "Cu", "Cu", "Cu", "Cu", "Cu", "Cu", "Cu", "Cu", "Cu", "Cu", "Cu", "Cu", "Cu", "Cu", "Cu", "Cu", "Cu", "Cu", "Cu", "Cu", "Cu", "Cu", "Cu", "Cu", "Cu", "Cu"], "positions_angstrom": [[2.748, 0.836, 5.5], [6.596, 7.814, 5.5], [5.554, 0.463, 6.064], [2.382, 7.441, 6.064], [4.606, 5.487, 6.278], [1.435, 12.465, 6.278], [4.188, 2.102, 6.064], [1.017, 9.079, 6.064], [2.575, 5.328, 6.086], [6.423, 12.306, 6.086], [0.549, 5.262, 6.608], [4.397, 12.239, 6.608], [2.688, 3.382, 6.91], [6.536, 10.36, 6.91], [0.608, 3.217, 6.891], [4.456, 10.195, 6.891], [6.092, 6.743, 7.039], [2.92, 13.72, 7.039], [5.583, 3.144, 7.264], [2.412, 10.121, 7.264], [0.728, 1.204, 7.472], [4.576, 8.181, 7.472], [3.727, 0.91, 8.03], [0.555, 7.887, 8.03], [2.688, 6.031, 8.271], [6.536, 13.009, 8.271], [5.586, 5.739, 8.809], [2.415, 12.717, 8.809], [0.778, 3.809, 9.06], [4.626, 10.786, 9.06], [0.285, 0.193, 9.286], [4.134, 7.17, 9.286], [5.719, 3.682, 9.286], [2.548, 10.659, 9.286], [3.641, 3.549, 9.51], [7.489, 10.526, 9.51], [5.904, 1.67, 9.876], [2.712, 8.632, 9.888], [3.816, 1.533, 10.067], [0.616, 8.501, 10.089], [2.192, 4.986, 10.072], [6.057, 11.963, 10.058], [1.719, 1.397, 10.293], [5.539, 8.365, 10.345], [0.741, 6.436, 10.552], [4.612, 13.419, 10.498], [3.661, 6.142, 11.073], [7.501, 13.141, 11.064], [5.814, 4.315, 11.312], [2.662, 11.289, 11.259], [1.776, 3.979, 11.847], [5.602, 10.964, 11.824], [3.996, 2.04, 12.096], [0.745, 9.001, 12.144], [7.266, 5.407, 12.325], [4.145, 12.438, 12.246], [1.902, 1.954, 12.356], [5.711, 8.924, 12.446], [6.843, 1.82, 12.545], [3.647, 8.768, 12.567], [5.791, 6.884, 12.889], [2.654, 13.878, 12.754], [3.736, 6.771, 13.234], [7.651, 13.823, 13.29], [5.351, 3.206, 13.195], [2.126, 10.112, 13.159], [1.687, 6.653, 13.166], [5.602, 13.651, 13.147], [3.886, 4.669, 13.42], [0.778, 11.699, 13.339], [6.871, 4.305, 13.988], [3.54, 11.35, 13.808], [7.587, 6.304, 15.5], [12.172, 5.374, 15.564], [9.3, 4.486, 15.445], [8.132, 8.638, 15.018], [12.684, 7.811, 15.51], [10.207, 6.899, 15.324], [8.711, 10.919, 15.658], [5.904, 9.938, 14.326], [10.717, 9.33, 15.493], [9.142, 13.322, 15.388], [6.554, 12.185, 15.508], [11.266, 11.922, 15.943], [10.077, 16.323, 14.245], [7.0, 14.586, 15.205], [11.39, 14.331, 15.3], [8.193, 16.551, 15.648], [12.463, 16.656, 15.168], [9.054, 5.876, 17.478], [6.598, 4.962, 17.437], [11.022, 4.216, 17.402], [9.461, 8.306, 17.359], [7.018, 7.488, 17.529], [11.516, 6.714, 17.494], [10.075, 10.72, 17.59], [7.493, 9.886, 17.415], [12.069, 9.142, 17.496], [10.521, 13.361, 17.565], [8.068, 12.427, 17.497], [12.684, 11.53, 17.661], [11.12, 15.758, 17.352], [8.564, 14.872, 17.41], [6.006, 14.003, 17.368], [9.225, 17.36, 17.57], [6.575, 16.468, 17.445], [10.468, 5.638, 19.498], [7.95, 4.817, 19.498], [5.433, 3.996, 19.498], [11.0, 8.1, 19.498], [8.482, 7.279, 19.498], [5.965, 6.458, 19.498], [11.532, 10.563, 19.498], [9.015, 9.742, 19.498], [6.498, 8.921, 19.498], [12.065, 13.026, 19.498], [9.547, 12.205, 19.498], [7.03, 11.384, 19.498], [12.597, 15.488, 19.498], [10.08, 14.667, 19.498], [7.562, 13.846, 19.498], [10.612, 17.13, 19.498], [8.095, 16.309, 19.498], [7.466, 6.185, 21.554], [11.968, 5.364, 21.554], [9.451, 4.543, 21.554], [7.998, 8.647, 21.554], [12.501, 7.826, 21.554], [9.983, 7.006, 21.554], [8.531, 11.11, 21.554], [6.013, 10.289, 21.554], [10.516, 9.468, 21.554], [9.063, 13.573, 21.554], [6.546, 12.752, 21.554], [11.048, 11.931, 21.554], [9.595, 16.035, 21.554], [7.078, 15.214, 21.554], [11.58, 14.394, 21.554], [7.61, 17.677, 21.554], [12.113, 16.856, 21.554]]}, "notes_on_the_results": {"warnings": ["The first layer has been pulled out of shape. For 2 of its 17 Cu, the nearest atom of the film's other layers is 3.33 to 3.38 Å away, against 2.52 Å as it was laid. Parting the film just behind that layer wasn't calculated.", "In every placing that PET-MAD tried, some atom left its layer, so this interface is not abrupt."]}, "run_times": ["search of a film's placings with PET-MAD (140 atoms): 218 s on 16 vCPUs (AMD EPYC).", "r²SCAN+rVV10 relaxation of a slab, 6 runs (68 to 140 atoms): 70 to 1,631 s each on 16 vCPUs (AMD EPYC, Intel Xeon)."]}